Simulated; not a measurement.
{"formula": "Li2ThBr6", "space_group": "P-31m", "property": "band gap", "method": {"name": "HSE06, without phonons or spin–orbit coupling, but for the values that name the coupling", "program": "dft"}, "notes": ["The change that spin–orbit coupling makes to the gap is from HSE06 made self-consistent with it."], "structure": {"cell": {"a": 6.921, "c": 6.333}, "sites": [["Li", "2c", "1/3", "2/3", 0], ["Th", "1a", 0, 0, 0], ["Br", "6k", 0.3433, 0, 0.2465]], "relaxed_in": "r²SCAN+rVV10", "starting_structure": "a guess, made by putting other elements into another crystal's structure, and relaxing or resizing it with learned potentials"}, "values": {"band_gap_eV": 5.34, "gap_type": "indirect", "valence_top_at": "Γ", "conduction_bottom_at": "M", "least_direct_gap_eV": 5.44, "least_direct_gap_at": "M", "band_gap_with_spin_orbit_eV": 5.19, "least_direct_gap_with_spin_orbit_eV": 5.35}, "ground_state": {"method": "r²SCAN+rVV10", "program": "dft", "energy_above_hull_meV_per_atom": 22, "band_gap_eV": 4.4, "band_gap_with_spin_orbit_eV": 4.23, "magnetic_order": "none"}, "notes_on_the_results": {"on_the_method": {"known_error": "In our tests on ten ionic halides to which it gave 4 to 6 eV, HSE06 was 1.1 to 2.6 eV narrower than the measured band gap."}}, "run_times": {"this_property": ["HSE06 single point with band energies, 2 runs (9 atoms, 3×3×3 k-mesh): 10 s (bands at 2 k-points) and 12 s (bands at 6 k-points) on 16 vCPUs (AMD EPYC).", "HSE06+SOC single point with band energies (9 atoms, 3×3×3 k-mesh, bands at 2 k-points): 83 s on 16 vCPUs (AMD EPYC).", "Together these used 28 vCPU-minutes."]}}